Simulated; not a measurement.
{"formula": "Sc4Co2Ni", "space_group": "R-3m", "property": "relaxed structure and formation energy", "method": {"name": "r²SCAN", "program": "dft", "known_error": "On magnetic metals in our tests, it missed measured formation enthalpies by 0.08 eV per atom and volumes by 2% on average. Its competing phases and elements may have used any of our builds. Put on one zero, their energies agreed within 0.13 meV per atom in nine of ten, but about one magnetic run in fifty ended in another state."}, "notes": ["A learned potential took the relaxation's first steps, and DFT finished it. No distortion of lower symmetry was looked for, except any that an order of spins or orbitals brings, so the crystal may be unstable against one.", "The hull is built from a list of measured and predicted phases of these elements, in the same method. Most of those were relaxed by a learned potential and then loosely by DFT, which in a few left the potential's cell as it was.", "In our tests the cohesive energies of 22 transition metals missed by 0.4 eV per atom on average, and a compound carries its elements' errors in proportion.", "The states at the Fermi level are averaged over about 0.1 eV.", "A label such as Sc1 counts that element's sites, in the structure's order.", "The formation energy is relative to hcp Sc (ferromagnetic in r²SCAN, unlike the real metal; the moments lower that metal by about 40 meV per Sc atom), ferromagnetic fcc Co (lower in r²SCAN than its usual form) and ferromagnetic fcc Ni.", "Our list of phases has no other structure of this formula, so none was compared.", "r²SCAN puts the magnetic metals Cr, Fe and Co too low in energy beside many of their compounds, so one that has been made can seem unstable, most of all where that element is among its competing phases. In our tests, the formation energies of CoSb, Co₂P, Zr₂Co, HfCo₂, FeGe, FeSi and Cr₃Si lay about 0.1 to 0.2 eV per atom above measured ones, but those of Pt's alloys with Cr or Fe (CrPt₃, FePt, FePt₃ and Fe₃Pt) lay about as far below."], "caution": "Some of these results are doubtful; see the notes after them.", "values": {"formation_energy_eV_per_atom": -0.222, "energy_above_hull_meV_per_atom": 94, "cohesive_energy_eV_per_atom": 4.54, "band_gap_eV": 0.0, "states_at_fermi_level_per_eV_per_atom": 0.55, "unenhanced_sommerfeld_coefficient_mJ_per_K2_per_mol_of_atoms": 1.29, "density_g_per_cm3": 4.95, "volume_Å3_per_atom": 17.07, "magnetic_order": "antiferromagnetic", "kind_of_order_is_decided_in_this_method": true, "net_moment_μB_per_formula_unit": 0.0, "dimensions_of_bonding": 3, "is_polar": false, "nearest_neighbours_Å": {"Sc–Co": 2.64, "Sc–Ni": 2.71}, "neighbours": {"Sc1": "4 Co (1 at 2.72 and 3 at 2.74 Å), 1 Ni at 2.73 Å and 6 Sc (3 at 3.05 and 3 at 3.09 Å)", "Sc2": "4 Co (3 at 2.64 and 1 at 2.67 Å), 3 Ni at 2.71 Å and 6 Sc (3 at 3.09 and 3 at 3.19 Å)", "Co": "8 Sc at 2.64 to 2.74 Å and 3 Ni at 3.05 Å", "Ni": "8 Sc (6 at 2.71 and 2 at 2.73 Å) and 6 Co at 3.05 Å"}, "lowest_mixture_of_other_formulas": [{"formula": "Sc4Co3Ni", "space_group": "P4/mmm", "share_of_atoms": 0.686, "formation_energy_eV_per_atom": -0.351, "structure_is_from": "Alexandria"}, {"formula": "Sc8CoNi2", "space_group": "C2/m", "share_of_atoms": 0.314, "formation_energy_eV_per_atom": -0.238, "structure_is_from": "Alexandria"}], "energy_above_that_mixture_meV_per_atom": 94}, "structure": {"cell": {"a": 4.393, "c": 21.44}, "sites": [["Sc", "6c", 0, 0, 0.1271], ["Sc", "6c", 0, 0, 0.3785], ["Co", "6c", 0, 0, 0.2541], ["Ni", "3a", 0, 0, 0]], "relaxed_in": "r²SCAN", "before_relaxation": {"source": "a calculated one from the Alexandria database", "space_group": "R-3m", "cell": {"a": 4.408, "c": 21.529}, "sites": [["Sc", "6c", 0, 0, 0.1269], ["Sc", "6c", 0, 0, 0.3781], ["Co", "6c", 0, 0, 0.2533], ["Ni", "3a", 0, 0, 0]]}}, "notes_on_the_results": {"notes": ["The relaxed crystal is itself among the listed phases, one from Alexandria.", "Only some starts reach its moments, and DFT often gives such a metal moments that the real one lacks, so this one's may not be real."]}, "run_times": {"relaxation_and_ground_state": ["The learned potential PET-OMat, first guess at the structure, which DFT may not use (7 atoms): 8 s on 4 vCPUs (AMD EPYC).", "r²SCAN single point, 10 runs: from 10 s (7 atoms, 392 k-points, light settings) to 46 s (14 atoms, 196 k-points, spin-polarised, light settings) on 4 vCPUs (AMD EPYC), summing to 4.5 min.", "r²SCAN single point, 6 runs (14 atoms, spin-polarised): from 15 s (196 k-points, light settings) to 36 s (432 k-points) on 16 vCPUs (AMD EPYC), summing to 2.7 min.", "r²SCAN relaxation, 2 runs (7 atoms, 392 k-points, 5 steps): 18 to 20 s each on 4 vCPUs (AMD EPYC).", "r²SCAN relaxation, 3 runs (14 atoms, spin-polarised): from 22 s (144 k-points, 5 steps) to 67 s (432 k-points, 4 steps) on 16 vCPUs (AMD EPYC), summing to 1.9 min.", "r²SCAN single point with band energies (14 atoms, 432 k-points, bands at 265 k-points, spin-polarised): 74 s on 16 vCPUs (AMD EPYC).", "Together these used 1.9 vCPU-hours."]}}